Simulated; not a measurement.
{"series": "Loss of L from Ru(PhEt)L as a neutral molecule, in the gas", "what_changes": "the ligand L", "about": "These values are gathered from the members' own records, and the series may have further members that aren't given here. A pair of members is compared in the methods that have both. The methods disagree on it if two put it in opposite orders, each by more than any stated margin, and it's otherwise too close to tell if one is within that margin. Signs are counted likewise. A percentage is null where the mean size is within the margin. Agreement between methods doesn't show that they're right.", "quantities": [{"quantity": "the reaction's enthalpy at 298 K, in kJ/mol", "methods_and_checks": ["Single points, in Gaussian bases, on PBE0-D3(BJ) structures, with shared vibrational and spin–orbit terms. CCSD(T) is in a triple-zeta basis, with MP2's correction to quadruple zeta. A member may never have been made. The check that follows covers only the members that are marked as within it. On 25 measured binding enthalpies of neutral ligands (mostly CO on transition metals, and amines and ethers on group 13), ωB97M-V is off by a mean of 13 kJ/mol (12%), and misses the marks that were set beforehand."], "members": [{"member": "Ru(PhEt)(cod) (L = cod, 1,5-cyclooctadiene)", "note": "ωB97M-V's reaction energy is 45 kJ/mol below CCSD(T)'s 399 (both electronic), so the main value is unsure. Its own record has more doubts. ", "ωB97M-V": 349.9, "PBE0-D3(BJ)": 360.5, "r²SCAN-D4": 379.4, "ωB97M(2)": 414.8, "CCSD(T)": 394.5}, {"member": "Ru(PhEt)(chd) (L = chd, 1,3-cyclohexadiene)", "note": "ωB97M-V's reaction energy is 44 kJ/mol below CCSD(T)'s 387 (both electronic), so the main value is unsure. Its own record has more doubts. ", "ωB97M-V": 337.2, "PBE0-D3(BJ)": 347.4, "r²SCAN-D4": 362.5, "ωB97M(2)": 403.9, "CCSD(T)": 380.7}, {"member": "Ru(PhEt)(C4H6) (L = C4H6, butadiene)", "note": "ωB97M-V's reaction energy is 36 kJ/mol below CCSD(T)'s 382 (both electronic), so the main value is unsure. Its own record has more doubts. ", "ωB97M-V": 338.7, "PBE0-D3(BJ)": 347.7, "r²SCAN-D4": 360.8, "ωB97M(2)": 399.3, "CCSD(T)": 375.2}, {"member": "Ru(PhEt)(dmbd) (L = dmbd, 2,3-dimethylbutadiene)", "note": "ωB97M-V's reaction energy is 40 kJ/mol below CCSD(T)'s 389 (both electronic), so the main value is unsure. Its own record has more doubts. ", "ωB97M-V": 343.9, "PBE0-D3(BJ)": 353.8, "r²SCAN-D4": 367.0, "ωB97M(2)": 407.7, "CCSD(T)": 383.9}, {"member": "Ru(PhEt)(tBu-dad) (L = tBu-dad, 1,4-di-tert-butyl-1,4-diazabutadiene)", "note": "Without the double hybrid the functionals' values of the reaction energy still span 53 kJ/mol, and no CCSD(T) decides between them. The DFT code warned of Ru(PhEt)(tBu-dad) in r²SCAN-D4 (changed spin), so that method's value is less sure. ", "ωB97M-V": 311.8, "PBE0-D3(BJ)": 333.3, "r²SCAN-D4": 365.2, "ωB97M(2)": 389.7}], "agreement": {"margin": 4.0, "all methods": {"on_each_member's_sign": {"agree": 5, "disagree": 0}, "on_each_pair's_order": {"agree": 5, "disagree": 1, "too_close_to_tell": 4}}, "PBE0-D3(BJ) against ωB97M-V": {"on_each_member's_sign": {"agree": 5, "disagree": 0}, "on_each_pair's_order": {"agree": 9, "disagree": 0, "too_close_to_tell": 1}, "mean_difference": 12.2, "mean_absolute_difference_as_percent_of_the_mean_size": 3.6, "mean_absolute_difference_in_changes_between_members_as_percent_of_their_mean_size": 31.0}, "r²SCAN-D4 against ωB97M-V": {"on_each_member's_sign": {"agree": 5, "disagree": 0}, "on_each_pair's_order": {"agree": 6, "disagree": 1, "too_close_to_tell": 3}, "mean_difference": 30.7, "mean_absolute_difference_as_percent_of_the_mean_size": 9.1, "mean_absolute_difference_in_changes_between_members_as_percent_of_their_mean_size": 83.2}, "ωB97M(2) against ωB97M-V": {"on_each_member's_sign": {"agree": 5, "disagree": 0}, "on_each_pair's_order": {"agree": 8, "disagree": 0, "too_close_to_tell": 2}, "mean_difference": 66.8, "mean_absolute_difference_as_percent_of_the_mean_size": 19.9, "mean_absolute_difference_in_changes_between_members_as_percent_of_their_mean_size": 45.2}, "CCSD(T) against ωB97M-V": {"on_each_member's_sign": {"agree": 4, "disagree": 0}, "on_each_pair's_order": {"agree": 4, "disagree": 0, "too_close_to_tell": 2}, "mean_difference": 41.2, "mean_absolute_difference_as_percent_of_the_mean_size": 12.0, "mean_absolute_difference_in_changes_between_members_as_percent_of_their_mean_size": 64.2}}}]}